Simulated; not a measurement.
{"formula": "Bi3TeSe2", "space_group": "P-3m1", "property": "electric field gradients and quadrupole couplings", "method": {"name": "r²SCAN+rVV10", "program": "dft", "known_error": "In our tests on 74 crystals, 83 quadrupole couplings of various elements lay typically 10% from the measured ones, and within 25% four times in five, though small ones can be far off."}, "notes": ["The gradients are for atoms at rest. Vzz is the tensor's principal value of largest size. A coupling is the size of eQVzz/h, for the isotope's tabulated quadrupole moment Q (Stone, IAEA, INDC(NDS)-0833, 2021, and for Bi arXiv:2503.19488). A site's number counts its element's sites in the structure's order. The gradients are calculated with harder PAW data than usual, which can change the gradients at elements other than Bi by about a tenth.", "Spin–orbit coupling is left out, which can move the gradients at and beside Bi and Te. In our tests it moved some heavy elements' by next to nothing, and Bi's in Bi₂Se₃ by over half."], "caution": "Some of these results are doubtful; see the notes after them.", "structure": {"cell": {"a": 4.281, "c": 23.92}, "sites": [["Bi", "2c", 0, 0, 0.1387], ["Bi", "2d", "1/3", "2/3", 0.2936], ["Bi", "2d", "1/3", "2/3", 0.5359], ["Te", "2d", "1/3", "2/3", 0.0649], ["Se", "2c", 0, 0, 0.3563], ["Se", "2d", "1/3", "2/3", 0.7834]], "relaxed_in": "r²SCAN+rVV10", "starting_structure": "a calculated one from the Open Quantum Materials Database"}, "values": {"sites": {"Bi1": {"Vzz_1e21_V_per_m2": 0.48, "asymmetry": 0.0, "Vzz_axis": "along c", "isotope": "209Bi", "quadrupole_coupling_size_MHz": 4.88, "highest_NQR_line_MHz": 0.813}, "Bi2": {"Vzz_1e21_V_per_m2": -3.61, "asymmetry": 0.0, "Vzz_axis": "along c", "isotope": "209Bi", "quadrupole_coupling_size_MHz": 36.9, "highest_NQR_line_MHz": 6.15}, "Bi3": {"Vzz_1e21_V_per_m2": 3.73, "asymmetry": 0.0, "Vzz_axis": "along c", "isotope": "209Bi", "quadrupole_coupling_size_MHz": 38.1, "highest_NQR_line_MHz": 6.35}, "Te": {"Vzz_1e21_V_per_m2": -1.26, "asymmetry": 0.0}, "Se1": {"Vzz_1e21_V_per_m2": -4.48, "asymmetry": 0.0}, "Se2": {"Vzz_1e21_V_per_m2": 3.13, "asymmetry": 0.0}}}, "ground_state": {"method": "r²SCAN+rVV10", "program": "dft", "energy_above_hull_meV_per_atom": 2, "magnetic_order": "none"}, "notes_on_the_results": {"notes": ["At Bi1, a coarser mesh of k-points changes the gradient by 8%.", "At Bi3, a coarser mesh of k-points changes the gradient by 10%.", "By Löwdin's projections, Bi1's p orbital along the axis of Vzz holds 0.84 electrons, and the two across it 0.84 each on average; Bi2's p orbital along the axis of Vzz holds 0.80 electrons, and the two across it 0.79 each on average; Bi3's p orbital along the axis of Vzz holds 1.04 electrons, and the two across it 1.01 each on average. These counts move charge from anions to cations, so they compare only between sites with like neighbours, and to about 0.03 electron. In our tests an imbalance of under 0.2 electron followed the gradient poorly.", "At Te, Se1 and Se2, a coarser mesh of k-points may change the gradient by up to a quarter, or by 0.04 × 10²¹ V/m² where it is small.", "The remaining notes are on the crystal's structure and ground state.", "The ground state's bands, in r²SCAN+rVV10, touch or overlap only slightly, and that functional can close a real gap."]}, "run_times": {"this_property": ["r²SCAN+rVV10 single point with electric field gradients, 2 runs (12 atoms, 800 eV cutoff): 42 s (288 k-points) and 56 s (576 k-points) on 16 vCPUs (AMD EPYC).", "r²SCAN+rVV10 single point (12 atoms, 288 k-points): 23 s on 16 vCPUs (AMD EPYC).", "Together these used 32 vCPU-minutes."]}}